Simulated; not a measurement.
{"formula": "YNi3Pt2", "space_group": "P6/mmm", "property": "magnetic ground state among collinear orders", "method": {"name": "r²SCAN", "program": "dft", "known_error": "On metals of V to Ni other than oxides and halides in our tests, it told rightly whether a magnet has a net moment or is an antiferromagnet in 82 of 96, made strong magnets' net moments 14% too large on average, and gave moments to 13 of 22 that have no magnetic order. Its competing phases and elements may have used any of our builds. Put on one zero, their energies agreed within 0.13 meV per atom in nine of ten, but about one magnetic run in fifty ended in another state."}, "notes": ["The moments are spins alone, and a site's is that within a sphere whose radius is about 0.4 of its atom's shortest bond.", "The values with spin–orbit coupling rest on a further run, with no atom moved and the spins started along c. All the others leave it out.", "Moments that are too large can reverse the polarisation's sign, as they do in iron.", "In our tests r²SCAN made most magnetic metals' net moments too large, a few by over half. A weak moment can be several times too large, and even a large one may not be real."], "caution": "Some of these results are doubtful; see the notes after them.", "structure": {"cell": {"a": 5.041, "c": 4.183}, "sites": [["Y", "1a", 0, 0, 0], ["Ni", "3g", 0.5, 0, 0.5], ["Pt", "2c", "1/3", "2/3", 0]], "relaxed_in": "r²SCAN", "starting_structure": "a calculated one from the Open Quantum Materials Database"}, "values": {"magnetic_order": "ferromagnetic", "kind_of_order_is_decided_in_this_method": true, "net_moment_μB_per_formula_unit": 1.92, "magnetisation_T": 0.24, "site_moments_μB": {"Y": -0.05, "Ni": 0.65, "Pt": 0.15}, "spin_polarisation_at_fermi_level_percent": -50, "with_spin_orbit": {"sizes_of_spin_moments_μB": {"Ni": 0.68, "Pt": 0.16}, "net_spin_moment_μB_per_formula_unit": 2.06}, "without_it_on_the_same_k_points": {"sizes_of_spin_moments_μB": {"Ni": 0.68, "Pt": 0.16}, "net_spin_moment_μB_per_formula_unit": 2.07}, "list_of_orders": [{"order": "parallel spins", "energy_meV_per_magnetic_atom": 0}, {"order": "spins opposed in half of the Ni–Ni pairs at 4.18 Å and none at 4.37 Å", "energy_meV_per_magnetic_atom": 14.8}, {"order": "spins opposed in all of the Ni–Ni pairs at 4.18 Å and none at 4.37 Å", "energy_meV_per_magnetic_atom": 22}, {"order": "spins opposed in all of the Ni–Ni pairs at 4.18 Å and all at 4.37 Å (0.6 μB on only 2/3 of the Ni)", "energy_meV_per_magnetic_atom": 34}]}, "ground_state": {"method": "r²SCAN", "program": "dft", "energy_above_hull_meV_per_atom": 57}, "notes_on_the_results": {"notes": ["By their coarse meshes of k-points, the list's energies can be several meV off.", "The polarisation is averaged over about 0.1 eV, and is negative since it favours the minority spin.", "This is the lowest state found from ten collinear starts. The list's distances and energies, per Ni, are from rougher runs with fewer k-points, on the structure relaxed from parallel spins. With the two compared states relaxed and with the full k-points, the best other state of short period (spins opposed in all of the pairs at 4.18 Å and none at 4.37 Å) lies 24 meV per Ni higher. An order that turns over less often, as with two layers up and two down, or unevenly, as with one spin in four, lies closer to parallel spins, at +14.2 meV per Ni with the full k-points, but isn't counted as the best other state. The list leaves out further states, from +39 up."]}}